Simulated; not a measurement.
{"formula": "FePd2Pt5", "space_group": "I4/mmm", "property": "optical response and colour of a metal", "method": {"name": "r²SCAN", "program": "dft", "known_error": "In our tests on 21 metals, its reflectance near 633 nm missed the measured one by 4 percentage points in the median, but by 19 to 28 in copper, TiN and AuAl₂, and in an earlier test by 38 in VN."}, "notes": ["The spectrum is that of independent particles, without local fields or spin–orbit coupling. The free electrons' damping isn't calculated, but taken as 0.1 eV. The transitions between bands are smeared by 0.1 eV, and their lifetimes, which would smooth peaks and dips, are left out.", "A reflectance is a flat surface's at normal incidence, and the colour is that of its mirror reflection in daylight. They and ε are means over polarisations. The film is free-standing and has that mean ε, and the sunlight is AM1.5G. The sphere is far smaller than the wavelength, and a value for a range is a mean over photon energy.", "These are the figures of the magnetic order that is given, and can change much with that order. The plasma energy and colour can be far off if the moments are false.", "The lowest plasmon is taken as the first energy at which ε₁ rises through zero with an ε₂ under 2, or under 5 if that zero is sharp.", "The remaining notes are on the crystal's structure and ground state.", "r²SCAN can give a metal moments that are too large, or that the real one lacks, and can choose the wrong order."], "values": {"unscreened_plasma_energy_of_free_electrons_eV": 5.07, "least_unscreened_plasma_energy_over_polarisations_eV": 4.03, "polarisation_of_plasmon_and_onset": "across c", "lowest_plasmon_eV": null, "interband_onset_eV": null, "reflectance_percent": {"450 nm": 70, "550 nm": 72, "633 nm": 73, "650 nm": 73}, "permittivity_at_633_nm": {"ε1": -19, "ε2": 28}, "interband_ε2": {"0.5 eV": 123, "0.75 eV": 103, "1 eV": 82, "1.25 eV": 58, "1.5 eV": 43, "2 eV": 27, "3 eV": 12, "5 eV": 4.7}, "plasmonic_quality_−ε1/ε2_at_633_nm": 0.67, "colour_CIELAB": {"L*": 88, "a*": 1, "b*": 1, "C*": 1}, "sunlight_absorbed_by_an_opaque_piece_percent": 25, "daylight_through_a_10_nm_film_percent": 15, "width_of_hyperbolic_range_eV": 0.0, "absorption_of_a_small_sphere_in_water_um2_per_um3": {"400 to 700 nm": 11, "700 to 1350 nm": 2.3}, "mean_interband_ε2_from_800_to_2500_nm": 79}, "structure": {"cell": {"a": 3.906, "c": 15.62}, "sites": [["Fe", "2a", 0, 0, 0], ["Pd", "4e", 0, 0, 0.2524], ["Pt", "2b", 0, 0, 0.5], ["Pt", "8g", 0, 0.5, 0.1207]], "relaxed_in": "r²SCAN", "starting_structure": "a calculated one from the Alexandria database"}, "ground_state": {"method": "r²SCAN", "program": "dft", "energy_above_hull_meV_per_atom": 0, "magnetic_order": "ferromagnetic"}, "notes_on_the_results": {"notes": ["The free electrons' plasma energy is 5.07 eV (5.5 across c and 4.0 along c). The plasmon is given for light polarised across c, where the crystal conducts best. That polarisation's ε₁ first rises through zero at 7.27 eV, but with an ε₂ of 3.5 that is too damped to count as a plasmon. With such a loss a zero counts only if its width is under a fifth of its energy, and this one's width is 7.14 eV. That polarisation has no plasmon up to 24 eV.", "For light polarised across c, the ε₂ of the transitions between bands is already over 1 at 0.3 eV, the lowest energy that is looked at, so no onset is given.", "The absorption of a small sphere of it in water has no strong, clear peak between 0.5 and 5 eV, but rises to 114 μm² per μm³ by 5 eV. The sphere's plasmon needs ε₁ near −3.5 and a small ε₂.", "From 0.55 eV to 0.81 eV, ε₁ is negative for one polarisation and positive for another, and that is the widest of several such stretches. But to count as hyperbolic it has to be larger in size than ε₂ in both, and no such range is 0.05 eV wide. Within that stretch it comes nearest at 0.68 eV, where ε is −54 + 107i across c and 21 + 120i along c."]}, "run_times": {"this_property": ["r²SCAN single point with independent-particle optics (8 atoms, 784 k-points, 77 empty bands, k·p interpolation between the k-points, spin-polarised): 73 min on 4 vCPUs (AMD EPYC)."]}}